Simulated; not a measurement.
{"material": "amorphous SiO₂/largely crystalline HfO₂ with an oxide layer of 50% Ga and 50% Mo", "family": "dipole layers between amorphous silica and largely crystalline hafnia", "design": {"dopant": "Ga", "codopant": "Mo", "share": 50}, "added_cations_1e14_per_cm2": {"Ga": 3.63, "Mo": 3.63}, "method": "Learned potentials made this structure. NEP89 quenched the two films, and PET-MAD relaxed them, and then, with every mass set to 25 u, melted the middle of the stack at 5000 K, held it at 3200 K for 4.5 ps, cooled it to 1400 K in 9 ps and then to 100 K, and relaxed it. r²SCAN at 500 eV (PAW, Γ point, dipole correction) then relaxed it for up to 12 steps, towards 0.12 eV/Å. Atoms tagged 0 stayed where the potentials put them, and those tagged 2 moved as one body. The undoped stacks' and crystalline oxides' values were calculated beforehand in the DFT code, with the same PAW files. A threshold shift is the vacuum step of a blank, which is the same stack with a layer of HfO₂, less this stack's.", "check_against_measurements": "This method missed its check: for six elements, differences between mean shifts were 0.32 V off, where 0.25 was allowed and predicting no change gives 0.44. That supports a large change's direction, and not its size. The other quantities are unchecked. No measured shift was compared for Ga. No measured shift was compared for Mo.", "limits": "There is no silicon channel, gate metal or fixed charge, and the layer was put at the interface by hand. The potentials have no explicit long-range electrostatics. PET-MAD's energies favour large dipoles more than r²SCAN's do, so it probably exaggerates differences between layers. The slab's free faces can set its gap. The melt's height is fixed by an assumed volume for each oxide, which the added thickness mostly repeats.", "note": "This is one small glass. Its step scatters from glass to glass by 0.6 to 1.2 V, depending on the layer, so only the mean of many is a prediction. A state's shares are as the DFT code divides it among the atoms, and another division would give other shares.", "zero_of_the_shifts": "The blank only adds HfO₂ to HfO₂, which should shift nothing, yet its vacuum step lies 0.26 ± 0.05 V from that of the stack with no layer, for an unknown cause. So the zero of these shifts is unsure by about that much, and those from the blank were mostly more negative than the measured ones.", "threshold_shift_of_all_cells_V": {"mean": -0.004, "standard_error": 0.075, "cells": 128, "mean_from_the_stack_with_no_layer": 0.261}, "r2SCAN": {"vacuum_step_hafnia_less_silica_eV": -1.405, "slab_gap_eV": 3.146, "highest_filled_state_shares": {"Si": 0.0, "O": 0.95, "Hf": 0.05, "Mo": 0.0, "Ga": 0.0}, "lowest_empty_state_shares": {"Si": 0.0, "O": 0.35, "Hf": 0.02, "Mo": 0.61, "Ga": 0.02}, "threshold_shift_V": -0.617, "largest_force_left_eV_per_angstrom": 0.116, "dopants": {"Ga": {"effective_coordination_number": 4.45, "oxygen_bond_angstrom": 1.903, "share_of_its_oxygens_on_Si": 0.2, "share_of_its_oxygens_on_Hf": 0.6}, "Mo": {"effective_coordination_number": 3.82, "oxygen_bond_angstrom": 1.798, "share_of_its_oxygens_on_Si": 0.0, "share_of_its_oxygens_on_Hf": 0.47}}, "Si_O_Si_bridges": 48, "oxygens_on_one_Si": 1, "O_O_bonds": 0}, "structure_from_the_learned_potentials": {"cell_angstrom": [10.5, 10.5, 30.0], "elements": "Si O Si O Si O Si Si O O O Si O Si O O O Si O O O O Si O Si O O O O Si O O O O O O Si Si Si Si Si O O O O O Si O O O O O O O O O Si O O O Si Si O O O Si O Si O O Si Si O O Hf Hf O O Hf O Hf O O O O Hf Hf O Hf O Hf O O Hf O O O O O Hf O Hf O O O O Hf O O O O Hf O O Hf O O Hf Hf O O Hf O Hf Hf O Hf O O O Hf O O O Hf O O O O O O Hf Hf O O O O O Mo O O O O Ga Mo O O O Mo O O O O Ga Ga Mo O Ga O O", "tags": "01010000111111011111110110011001001011101000011110000010000101001101001012122112212112211222111221112121111122121111221112221212122122122212122211111111111111111111111111", "positions_angstrom": [[3.743, 9.258, 7.406], [4.888, 4.025, 10.905], [0.996, 9.025, 6.564], [3.566, 1.807, 11.038], [5.669, 6.847, 7.572], [3.729, 0.395, 7.619], [1.188, 6.043, 6.245], [9.689, 3.949, 6.013], [8.603, 9.281, 12.869], [2.099, 8.199, 12.436], [8.548, 4.095, 12.686], [8.728, 1.263, 9.478], [1.22, 7.386, 10.146], [1.503, 4.196, 10.931], [6.398, 7.084, 8.997], [7.876, 6.716, 13.183], [4.153, 2.924, 13.191], [7.47, 5.31, 12.518], [0.156, 4.539, 10.09], [9.074, 0.078, 10.559], [3.084, 3.633, 16.219], [1.539, 2.942, 11.986], [3.985, 4.706, 6.366], [8.881, 1.44, 12.811], [2.799, 1.994, 12.548], [5.349, 4.508, 5.44], [6.988, 3.467, 7.274], [8.669, 2.581, 10.445], [2.907, 0.183, 12.739], [10.188, 5.199, 8.679], [9.614, 4.097, 7.641], [0.401, 10.311, 12.582], [8.946, 6.193, 8.964], [3.477, 3.138, 6.605], [1.822, 5.524, 11.839], [4.702, 2.614, 8.686], [5.431, 3.545, 12.339], [8.727, 7.782, 12.306], [3.942, 3.034, 10.041], [4.295, 1.884, 7.302], [8.202, 2.659, 12.009], [2.595, 9.152, 6.256], [4.532, 5.652, 7.616], [8.241, 4.316, 5.308], [0.747, 9.041, 8.175], [2.588, 3.886, 9.755], [1.22, 7.009, 11.729], [8.154, 7.875, 10.792], [10.229, 7.173, 12.305], [8.18, 1.117, 6.27], [0.695, 7.567, 5.898], [9.844, 1.242, 8.279], [0.072, 10.287, 6.076], [0.232, 5.026, 5.427], [1.757, 9.941, 10.429], [2.716, 5.594, 5.841], [6.854, 4.629, 6.123], [5.634, 1.477, 6.489], [7.288, 1.22, 8.681], [6.588, 2.438, 12.128], [9.772, 1.103, 6.628], [9.348, 0.042, 12.183], [5.046, 8.304, 7.069], [3.22, 8.6, 8.799], [7.302, 5.465, 10.905], [7.685, 6.64, 9.861], [6.85, 6.189, 6.632], [1.728, 8.71, 9.384], [0.929, 5.877, 7.856], [10.278, 2.436, 5.829], [1.794, 9.74, 12.016], [7.044, 1.832, 7.184], [3.163, 6.321, 15.735], [3.069, 3.14, 22.679], [5.378, 4.927, 19.386], [1.82, 6.632, 24.266], [5.924, 4.887, 24.689], [5.914, 2.956, 15.254], [8.194, 10.082, 20.442], [0.674, 4.883, 24.692], [1.821, 3.134, 24.266], [5.544, 1.7, 17.422], [8.319, 3.134, 22.68], [7.165, 9.952, 15.8], [1.073, 5.014, 14.611], [9.732, 8.382, 23.161], [7.071, 3.135, 24.266], [2.033, 8.918, 18.623], [8.102, 3.199, 20.563], [0.676, 8.383, 24.686], [4.483, 8.386, 23.161], [5.598, 10.136, 22.876], [9.395, 3.278, 19.011], [2.812, 7.891, 17.014], [4.261, 0.656, 15.381], [0.676, 1.385, 24.688], [8.318, 6.638, 22.679], [7.025, 1.294, 20.619], [8.635, 7.874, 16.823], [0.324, 8.166, 19.526], [3.117, 4.888, 24.638], [2.984, 6.786, 20.651], [0.346, 6.631, 22.876], [1.808, 1.175, 20.398], [9.479, 8.401, 21.062], [9.41, 6.662, 19.064], [2.925, 10.054, 20.485], [4.11, 5.105, 21.039], [0.349, 3.135, 22.875], [3.067, 10.134, 22.678], [4.314, 8.401, 20.927], [9.733, 4.883, 23.162], [9.417, 4.887, 20.988], [1.343, 3.614, 19.953], [5.536, 8.306, 19.192], [6.883, 9.845, 18.47], [8.368, 1.388, 24.637], [1.82, 10.133, 24.263], [5.527, 10.303, 16.737], [4.169, 3.17, 19.411], [9.526, 1.403, 20.925], [9.734, 1.385, 23.162], [5.925, 1.385, 24.691], [7.069, 6.636, 24.264], [5.408, 1.556, 19.454], [3.118, 8.385, 24.636], [0.124, 4.99, 19.001], [3.117, 1.387, 24.631], [6.984, 8.48, 20.692], [8.365, 4.886, 24.634], [4.483, 4.886, 23.162], [5.627, 4.654, 17.274], [8.368, 8.385, 24.638], [8.317, 10.136, 22.68], [8.043, 6.599, 20.569], [5.597, 3.135, 22.877], [3.068, 6.635, 22.679], [5.926, 8.388, 24.688], [4.418, 10.289, 19.016], [0.344, 10.134, 22.876], [1.68, 8.545, 21.036], [4.485, 1.385, 23.16], [7.071, 10.135, 24.267], [5.597, 6.637, 22.874], [4.776, 8.489, 17.161], [8.256, 4.035, 16.5], [1.212, 6.314, 20.047], [6.607, 6.602, 19.066], [6.683, 3.3, 16.834], [2.28, 9.134, 15.612], [1.365, 6.352, 17.472], [0.407, 1.497, 17.85], [4.047, 6.678, 18.915], [2.578, 0.13, 14.737], [9.794, 2.499, 16.828], [2.304, 1.894, 14.224], [4.198, 1.287, 21.107], [8.156, 1.682, 17.107], [1.923, 5.041, 16.054], [0.39, 4.138, 17.122], [9.968, 10.069, 16.092], [6.04, 4.824, 13.113], [9.468, 9.688, 18.848], [4.033, 2.519, 15.107], [0.323, 1.986, 19.672], [8.61, 9.55, 16.964], [6.86, 4.865, 20.848], [2.863, 2.841, 20.721], [6.72, 3.255, 18.972], [10.204, 2.251, 15.228]]}, "structure_after_r2SCAN": {"cell_angstrom": [10.5, 10.5, 30.0], "elements": "Si O Si O Si O Si Si O O O Si O Si O O O Si O O O O Si O Si O O O O Si O O O O O O Si Si Si Si Si O O O O O Si O O O O O O O O O Si O O O Si Si O O O Si O Si O O Si Si O O Hf Hf O O Hf O Hf O O O O Hf Hf O Hf O Hf O O Hf O O O O O Hf O Hf O O O O Hf O O O O Hf O O Hf O O Hf Hf O O Hf O Hf Hf O Hf O O O Hf O O O Hf O O O O O O Hf Hf O O O O O Mo O O O O Ga Mo O O O Mo O O O O Ga Ga Mo O Ga O O", "tags": "01010000111111011111110110011001001011101000011110000010000101001101001012122112212112211222111221112121111122121111221112221212122122122212122211111111111111111111111111", "positions_angstrom": [[3.743, 9.258, 7.406], [4.943, 4.1, 10.848], [0.996, 9.025, 6.564], [3.58, 1.928, 11.079], [5.669, 6.847, 7.572], [3.729, 0.395, 7.619], [1.188, 6.043, 6.245], [9.689, 3.949, 6.013], [8.58, 9.35, 12.862], [2.134, 8.323, 12.468], [8.56, 4.154, 12.684], [8.723, 1.296, 9.477], [1.222, 7.483, 10.186], [1.529, 4.312, 10.917], [6.398, 7.084, 8.997], [7.906, 6.784, 13.18], [4.146, 3.124, 13.182], [7.501, 5.382, 12.517], [0.165, 4.587, 10.097], [9.069, 0.124, 10.561], [2.855, 4.198, 16.147], [1.521, 3.055, 11.95], [3.985, 4.706, 6.366], [8.881, 1.506, 12.808], [2.787, 2.175, 12.566], [5.349, 4.508, 5.44], [6.988, 3.467, 7.274], [8.651, 2.624, 10.432], [2.848, 0.389, 12.835], [10.188, 5.199, 8.679], [9.614, 4.097, 7.641], [0.39, 10.381, 12.557], [8.946, 6.193, 8.964], [3.477, 3.138, 6.605], [1.85, 5.631, 11.837], [4.702, 2.614, 8.686], [5.444, 3.656, 12.306], [8.743, 7.854, 12.298], [3.961, 3.109, 10.029], [4.295, 1.884, 7.302], [8.201, 2.724, 12.004], [2.595, 9.152, 6.256], [4.532, 5.652, 7.616], [8.241, 4.316, 5.308], [0.747, 9.041, 8.175], [2.625, 3.991, 9.751], [1.252, 7.125, 11.771], [8.178, 7.918, 10.777], [10.253, 7.284, 12.32], [8.18, 1.117, 6.27], [0.695, 7.567, 5.898], [9.844, 1.242, 8.279], [0.072, 10.287, 6.076], [0.232, 5.026, 5.427], [1.832, 10.021, 10.452], [2.716, 5.594, 5.841], [6.854, 4.629, 6.123], [5.634, 1.477, 6.489], [7.288, 1.22, 8.681], [6.584, 2.523, 12.152], [9.772, 1.103, 6.628], [9.338, 0.104, 12.18], [5.046, 8.304, 7.069], [3.22, 8.6, 8.799], [7.333, 5.514, 10.909], [7.703, 6.677, 9.857], [6.85, 6.189, 6.632], [1.74, 8.784, 9.406], [0.929, 5.877, 7.856], [10.278, 2.436, 5.829], [1.824, 9.868, 12.057], [7.044, 1.832, 7.184], [3.209, 6.915, 16.011], [3.036, 4.039, 22.844], [5.345, 5.794, 19.548], [1.788, 7.531, 24.43], [5.891, 5.785, 24.854], [5.705, 3.673, 15.428], [8.181, 10.955, 20.595], [0.641, 5.782, 24.856], [1.788, 4.033, 24.43], [5.434, 2.496, 17.605], [8.286, 4.032, 22.844], [7.176, 10.698, 15.969], [1.063, 5.918, 14.7], [9.7, 9.281, 23.326], [7.038, 4.034, 24.43], [2.067, 9.665, 18.812], [8.072, 4.078, 20.711], [0.643, 9.282, 24.85], [4.45, 9.285, 23.326], [5.565, 11.035, 23.04], [9.328, 4.187, 19.14], [2.877, 8.512, 17.277], [4.199, 1.236, 15.558], [0.643, 2.284, 24.853], [8.285, 7.536, 22.843], [7.004, 2.155, 20.754], [8.846, 8.718, 16.945], [0.302, 9.037, 19.709], [3.084, 5.787, 24.802], [2.94, 7.673, 20.821], [0.314, 7.53, 23.04], [1.78, 2.037, 20.481], [9.456, 9.29, 21.227], [9.388, 7.542, 19.224], [2.908, 10.922, 20.65], [4.087, 6.007, 21.204], [0.316, 4.034, 23.04], [3.034, 11.033, 22.842], [4.282, 9.271, 21.103], [9.7, 5.781, 23.327], [9.384, 5.774, 21.151], [1.298, 4.485, 20.08], [5.531, 9.171, 19.385], [6.92, 10.644, 18.612], [8.335, 2.287, 24.802], [1.787, 11.032, 24.427], [5.547, 11.093, 16.93], [4.109, 4.058, 19.59], [9.51, 2.301, 21.071], [9.701, 2.284, 23.326], [5.892, 2.283, 24.855], [7.036, 7.534, 24.429], [5.358, 2.448, 19.633], [3.085, 9.284, 24.8], [0.111, 5.875, 19.121], [3.084, 2.285, 24.795], [6.968, 9.357, 20.869], [8.332, 5.785, 24.798], [4.45, 5.785, 23.327], [5.483, 5.457, 17.438], [8.336, 9.284, 24.802], [8.284, 11.035, 22.845], [8.026, 7.46, 20.735], [5.564, 4.034, 23.042], [3.035, 7.534, 22.843], [5.893, 9.286, 24.853], [4.451, 11.128, 19.225], [0.312, 11.032, 23.04], [1.64, 9.445, 21.224], [4.452, 2.284, 23.324], [7.038, 11.034, 24.431], [5.564, 7.536, 23.039], [4.781, 9.305, 17.36], [8.089, 4.847, 16.58], [1.166, 7.188, 20.238], [6.588, 7.461, 19.238], [6.521, 4.096, 16.968], [2.222, 9.614, 15.8], [1.406, 7.024, 17.695], [0.299, 2.418, 17.96], [4.019, 7.535, 19.079], [2.594, 0.531, 14.859], [9.64, 3.369, 16.93], [2.249, 2.222, 14.225], [4.149, 2.179, 21.276], [8.012, 2.535, 17.25], [1.857, 5.73, 16.164], [0.26, 5.003, 17.196], [9.944, 11.033, 16.243], [6.051, 4.933, 13.077], [9.477, 10.569, 19.003], [3.885, 3.056, 15.135], [0.279, 2.864, 19.781], [8.645, 10.378, 17.111], [6.832, 5.729, 21.009], [2.8, 3.714, 20.881], [6.652, 4.11, 19.128], [10.041, 3.133, 15.329]]}, "run_times": ["melt and quench of 2 cells with the learned potential PET-MAD, 64 runs (170 atoms): 2,516 to 6,238 s each on 4 vCPUs (AMD EPYC, Intel Xeon).", "r²SCAN relaxation, 128 runs (170 atoms): 104 to 777 s each on 16 vCPUs (AMD EPYC, Intel Xeon).", "HSE06 single point, 4 runs (170 atoms): 717 to 987 s each on 16 vCPUs (AMD EPYC, Intel Xeon)."]}